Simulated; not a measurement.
{"material": "amorphous In₄₀Zn₂₉Ga₁₆Mg₁₅ oxide", "family": "amorphous oxide semiconductors", "design": {"base": "In", "second": "Mg", "second_percent": 15, "third": "Zn", "third_percent": 29, "fourth": "Ga", "fourth_percent": 16}, "nominal_atomic_percent": {"Ga": 7.02, "In": 17.54, "Mg": 6.58, "O": 56.14, "Zn": 12.72}, "method": "One cell of this glass, which learned potentials quenched from the melt and DFT then relaxed. One cell's values scatter about the glass's. Springs kept the hot anions from pairing. So fast a quench leaves more disorder than a real glass has, and the composition may really crystallise or unmix. VASP then calculated the cells in r²SCAN+rVV10 at one k-point, without spin. A cell counts as relaxed if no force is over 0.15 eV/Å. A learned potential proposes how the ions follow a strain or a field, and directions in which it slides are pinned. That can leave one cell's modulus a fifth too high. The moduli are Voigt's averages, an upper bound. Neighbours are counted within 1.32 times the cation's usual distance to its three nearest anions, and their means are over the cations. The mean bond length averages each kind of bond's median. The formation energy is from the elements' crystals and molecules, whose runs had their own cutoff and k-meshes, with no correction. The electrons' responses are plain r²SCAN's. ε∞ is from our DFT code, by perturbation theory on a 3×3×3 mesh, with the cells as VASP had relaxed them. The ions' part of κ is VASP's, with Born charges from a finite field at one k-point. The spectrum is VASP's, of independent electrons on a 3×3×3 mesh, with the empty bands raised by HSE06's shift. Tauc's line is fitted where α is 30,000 to 200,000 per cm, and no gap is given where it ends well below the cells' lowest transitions. The index is at 633 nm, from our DFT code's ε∞, with that spectrum's dispersion.", "check_against_measurements": {"summary": "Against measurements on dense films and bulk glasses of oxides and oxynitrides, this method's mean error, and its root-mean-square error in a change, were: density 1% low and 5% (45 cases); Young's modulus 18% low and 21% (29 cases); index 1% high and 3% (34 cases); dielectric constant κ 3% low and 37% (76 cases); Tauc gap 13% low and 23% (31 cases, and 1 with no value). Over amorphous materials of all sorts, they were 1% high and 2% for 50 bond lengths, and 1% high and 13% for 53 coordination numbers. No formation energy or thermal conductivity was compared. Those cases had ε∞ from VASP's finite field at one k-point, so the index and κ with our DFT code's ε∞ haven't been compared with measurements.", "properties": {"density": {"bar": "met", "least_change_taken_as_resolved": "12%"}, "Young's modulus": {"bar": "missed, with an error in a change of 21% (23% among films), against a bar of 11% and 64% for predicting no change", "least_change_taken_as_resolved": "26%"}, "refractive index": {"bar": "missed, with an error in a change of 4.1% among films, against a bar of 3.5% and 19% for predicting no change", "least_change_taken_as_resolved": "7%"}, "dielectric constant κ": {"bar": "missed, with an error in a change of 37% (45% among films), against a bar of 15% and 90% for predicting no change", "least_change_taken_as_resolved": "57%"}, "mean bond length": {"bar": "missed, with an error in a change of 2.7% among films, against a bar of 2% and 22% for predicting no change", "least_change_taken_as_resolved": "4%"}, "mean coordination number": {"bar": "missed, with an error in a change of 13% (15% among films), against a bar of 10% and 69% for predicting no change", "least_change_taken_as_resolved": "17%"}}}, "atoms_in_the_cell": {"Ga": 7, "In": 17, "Mg": 7, "O": 56, "Zn": 13}, "density_g_per_cm3": 5.812, "youngs_modulus_gpa": 101.856, "mean_coordination": 4.705, "mean_bond_length_angstrom": 2.044, "formation_energy_ev_per_atom": -1.905, "static_dielectric_constant": 13.496, "refractive_index": 2.09, "bulk_modulus_gpa": 112.611, "shear_modulus_gpa": 37.745, "electronic_dielectric_constant": 4.124, "hse06_gap_between_levels_at_gamma_ev": 2.332, "failures": [], "structure_from_the_learned_potential": {"cubic_cell_side_angstrom": 10.781, "positions_angstrom": {"Ga": [[8.682, 4.385, 4.825], [2.383, 5.205, 5.639], [6.503, 7.198, 1.605], [10.143, 8.348, 6.6], [0.701, 0.403, 7.193], [1.297, 0.8, 1.017], [5.156, 9.622, 7.927]], "In": [[4.491, 2.646, 6.233], [10.481, 1.398, 4.063], [8.537, 4.814, 0.635], [6.008, 10.042, 0.268], [8.551, 5.278, 7.957], [0.958, 9.444, 9.781], [6.231, 4.357, 3.035], [3.2, 6.056, 2.548], [8.119, 2.058, 6.72], [2.85, 7.9, 7.31], [5.909, 6.115, 9.215], [3.207, 1.362, 9.325], [8.852, 7.347, 3.575], [6.5, 2.325, 9.425], [2.851, 2.8, 3.53], [9.323, 9.605, 1.323], [8.368, 10.252, 8.586]], "Mg": [[8.843, 7.505, 9.862], [10.332, 1.931, 9.71], [3.507, 9.336, 1.828], [2.918, 4.767, 8.386], [3.53, 7.438, 10.364], [5.53, 1.992, 1.255], [5.463, 5.68, 5.795]], "O": [[1.914, 6.242, 4.143], [1.836, 7.624, 9.115], [0.159, 2.002, 7.832], [9.737, 3.024, 0.44], [3.689, 1.332, 4.863], [1.711, 4.667, 9.976], [9.057, 0.412, 2.713], [5.065, 8.283, 0.859], [6.175, 10.378, 4.555], [4.001, 9.447, 6.452], [7.235, 4.278, 9.365], [10.293, 9.829, 7.861], [4.598, 2.612, 10.438], [6.897, 9.528, 7.37], [4.927, 2.683, 2.947], [7.93, 9.283, 10.316], [5.186, 5.968, 2.272], [6.722, 6.129, 7.316], [1.63, 2.096, 10.555], [10.623, 8.357, 2.86], [5.06, 0.153, 9.223], [3.265, 2.891, 7.843], [4.1, 5.574, 9.879], [1.351, 1.428, 2.726], [8.835, 8.651, 5.287], [1.326, 3.665, 4.874], [4.004, 4.306, 4.994], [10.378, 8.207, 0.051], [4.763, 0.172, 1.756], [2.325, 10.153, 0.476], [9.711, 5.889, 4.768], [10.618, 5.398, 1.737], [9.659, 5.637, 9.693], [6.078, 7.302, 4.909], [9.022, 0.801, 5.488], [7.667, 8.586, 2.277], [9.538, 3.249, 3.658], [8.438, 1.512, 8.732], [3.166, 9.061, 3.782], [6.177, 2.252, 7.29], [1.107, 8.226, 6.083], [7.051, 1.076, 0.324], [2.471, 7.482, 1.283], [10.49, 0.203, 0.079], [2.064, 10.611, 8.343], [2.551, 4.153, 1.928], [9.111, 7.404, 7.803], [3.677, 6.048, 6.821], [7.13, 3.378, 1.46], [9.192, 3.858, 6.593], [1.259, 5.177, 7.217], [7.268, 6.62, 10.733], [6.863, 4.272, 5.005], [1.0, 0.336, 5.411], [7.787, 5.872, 2.459], [4.651, 8.039, 8.768]], "Zn": [[0.669, 6.018, 9.111], [7.248, 7.882, 6.365], [8.503, 1.928, 1.54], [2.773, 10.434, 5.148], [3.394, 4.056, 0.147], [5.019, 8.832, 4.666], [5.169, 0.783, 3.573], [0.716, 3.951, 0.678], [8.031, 10.313, 4.358], [0.486, 3.488, 6.743], [0.224, 4.834, 3.566], [1.356, 8.189, 4.113], [0.552, 7.151, 1.383]]}}, "structure_relaxed_by_dft": {"cubic_cell_side_angstrom": 10.757, "positions_angstrom": {"Ga": [[8.653, 4.372, 4.817], [2.368, 5.206, 5.626], [6.471, 7.17, 1.605], [10.135, 8.324, 6.599], [0.713, 0.384, 7.161], [1.283, 0.8, 1.004], [5.165, 9.623, 7.905]], "In": [[4.503, 2.661, 6.196], [10.467, 1.401, 4.06], [8.538, 4.802, 0.65], [5.992, 10.001, 0.274], [8.526, 5.25, 7.933], [0.954, 9.42, 9.743], [6.208, 4.336, 3.031], [3.172, 6.054, 2.55], [8.083, 2.049, 6.698], [2.867, 7.902, 7.298], [5.897, 6.103, 9.192], [3.198, 1.373, 9.278], [8.772, 7.347, 3.599], [6.484, 2.313, 9.41], [2.836, 2.797, 3.52], [9.287, 9.584, 1.32], [8.373, 10.258, 8.606]], "Mg": [[8.812, 7.482, 9.836], [10.313, 1.941, 9.686], [3.486, 9.3, 1.822], [2.906, 4.766, 8.365], [3.517, 7.424, 10.339], [5.515, 1.973, 1.251], [5.461, 5.691, 5.766]], "O": [[1.87, 6.233, 4.128], [1.841, 7.609, 9.09], [0.199, 1.986, 7.825], [9.724, 3.013, 0.451], [3.668, 1.338, 4.86], [1.71, 4.668, 9.958], [9.05, 0.41, 2.719], [5.026, 8.247, 0.855], [6.177, 10.379, 4.567], [4.033, 9.417, 6.413], [7.204, 4.267, 9.325], [10.291, 9.797, 7.876], [4.582, 2.604, 10.417], [6.916, 9.528, 7.367], [4.907, 2.67, 2.936], [7.903, 9.247, 10.301], [5.151, 5.936, 2.267], [6.699, 6.112, 7.286], [1.615, 2.089, 10.504], [10.56, 8.345, 2.852], [5.058, 0.175, 9.21], [3.27, 2.907, 7.803], [4.086, 5.569, 9.847], [1.347, 1.435, 2.715], [8.835, 8.652, 5.286], [1.311, 3.65, 4.861], [3.995, 4.319, 4.95], [10.345, 8.188, 0.037], [4.742, 0.155, 1.758], [2.314, 10.122, 0.464], [9.674, 5.889, 4.771], [10.562, 5.391, 1.73], [9.629, 5.621, 9.667], [6.149, 7.283, 4.855], [9.047, 0.795, 5.513], [7.617, 8.581, 2.267], [9.503, 3.233, 3.641], [8.437, 1.541, 8.715], [3.173, 9.005, 3.771], [6.15, 2.213, 7.279], [1.125, 8.199, 6.078], [7.042, 1.056, 0.329], [2.451, 7.47, 1.275], [10.449, 0.199, 0.06], [2.103, 10.564, 8.295], [2.519, 4.15, 1.924], [9.065, 7.383, 7.782], [3.682, 6.044, 6.798], [7.112, 3.37, 1.447], [9.18, 3.831, 6.58], [1.25, 5.171, 7.204], [7.254, 6.594, 10.716], [6.824, 4.229, 5.015], [0.998, 0.297, 5.371], [7.758, 5.853, 2.476], [4.656, 8.035, 8.754]], "Zn": [[0.66, 6.018, 9.097], [7.263, 7.866, 6.386], [8.483, 1.923, 1.554], [2.789, 10.398, 5.135], [3.398, 4.06, 0.15], [5.044, 8.803, 4.648], [5.149, 0.781, 3.572], [0.727, 3.935, 0.689], [8.033, 10.307, 4.37], [0.486, 3.472, 6.727], [0.214, 4.84, 3.559], [1.321, 8.187, 4.103], [0.532, 7.138, 1.375]]}}, "run_times": ["r²SCAN response to a field in our DFT code, 4 runs (96 to 100 atoms): 27 to 28 s each on one H100."]}